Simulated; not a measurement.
{"title": "Infrared bands before and after a step.", "sort": "first ligand exchange", "process": "Steps of this sort occur in a precursor's half-cycle of atomic layer deposition. These molecules and this surface are one of many combinations that were calculated for comparison, and need not be a working process.", "equation": "O–H* + MoO₂Cl₂ → O–MoO₂Cl* + HCl", "notation": "A star marks what is bound to the surface.", "molecules": ["MoO₂Cl₂, dichlorodioxomolybdenum", "HCl, hydrogen chloride"], "series": [{"series": "on several surfaces: MoO₂Cl₂ binds at X–H and loses Cl as HCl", "what_changes": "the surface"}], "method": {"structures": "The slab was cut from the bulk crystal, with 5 atomic layers and the same ending on its back. That and the lowest 2 atomic layers are held. The best arrangements from annealing with the learned potential PET-MAD-S were at most 0.01 eV lower in DFT. The cell has r²SCAN+rVV10's own lattice constants. A learned potential (or in a few steps a rule) proposed the step's product, and r²SCAN+rVV10 in our DFT code relaxed it and the surface before the step. Lower forms may exist. The periodic cell is 11.98 by 11.30 Å at 90°, with about 10 Å of vacuum along z. For this record each method relaxed all but the 42 held atoms again, in that same cell, by our quasi-Newton optimiser on VASP's forces, to 0.015 eV/Å unless a doubt says otherwise.", "dft": "Plane-wave PAW DFT in VASP 6.6.1, with a cutoff of 520 eV, a 2×2 mesh of k-points shifted from Γ by 0.5 and 0.5 of a step, Gaussian smearing of 0.01 eV, a dipole correction, and no spin unless a note says so. The slab's As has no semicore shells, but for some or all of the atoms that move. A value is r²SCAN+rVV10's unless it names another method.", "vibrations": "Each method's force constants are from central differences of its forces, at ±0.03 Å, or ±0.015 Å for an H on C, N, O, F or another H. Only the atoms whose positions are listed move: the added and the reacting groups, some other groups whose bond to H the step stretches, shortens or turns, and some of the atoms that hold them. The others are held in place, and atoms that a translation of the slab relates share their constants.", "bands": "A band gathers nearby modes with one assignment, and gives their summed intensity and their mean wavenumber, weighted by the intensities of r²SCAN+rVV10's modes. Another method's modes, and those with every moving H replaced by D, are matched by overlap, and left out where that is poor. Modes under 300 cm⁻¹ aren't given, nor the slab's own, nor most that are dark because like groups move out of phase. A band's coupling is the kinetic energy that the held neighbours would have as free masses, as a share of its own. It's stated from 4%, where the band is less sure, and the band is left out from 8%, or from 30% for a ligand's own motion. Some that are given still lie among the slab's own phonons, and would mix with them.", "assignments": "Our code makes the assignments, by each bond's share of the potential energy and the bends' kinetic energies. Shares are rough for bends, and for bonds in a ring or a bridge, so a name with a share under half is unsure too. “On” lists a group's bonded neighbours, and a dash says nothing of a bond's order. Symmetric and antisymmetric compare a bridge's bonds to like atoms, and otherwise the like bonds of the atom that is named first. A skeletal bend changes the directions of the named atom's bonds to heavy atoms. Its share is scaled down above 1100 cm⁻¹, where such motion is mostly recoil. A group is called hydrogen-bonded if its H points towards a C, N, O or F within 2.2 Å, and weakly so within 2.6 Å. Those limits are 2.3 and 2.9 Å for a heavier chalcogen or halogen, and 1.8 and 2.05 Å for a hydride. A force constant is the Cartesian one between the bond's two atoms, along the bond, and not a valence one.", "intensities": "An intensity is the usual double-harmonic one, per mole of cells, for only the named directions of the field. The normal one is from the slope of the whole cell's dipole, so it includes the slab's screening, and is that for a field in the vacuum. That slope is found from the forces in fields of ±0.1 V/Å. The in-plane one sums both directions, from PBEsol's Born charges by perturbation theory, with no dipole correction. These are rough on so few k-points, and what their sum misses zero by is taken off the slab's own heavy atoms.", "anharmonicity": "“With anharmonicity” is an estimate for stretches of H, which takes each bond as a Morse oscillator whose exponent is from DFT's forces at ±0.06 Å, with one exponent for all of a carbon's H. It's rough for hydrogen-bonded groups."}, "known_errors": ["Against 31 measured bands of groups on semiconductors, r²SCAN+rVV10's wavenumbers (with anharmonicity for stretches of H, and otherwise harmonic) are a median 0.6% off, or 12 cm⁻¹, with 12 too high. 30 are within 6%, and the worst is 7% off. Of 23 differences of 20 cm⁻¹ or more between like bands, 23 have the right sign, and their median error is 30%. That passed our marks, which were a median of 2.5%, nine in ten within 6%, four signs in five, and differences to 50%.", "Intensities weren't checked on surfaces. In 21 measured bands of 8 small gases, r²SCAN+rVV10's are a median 18% off, and lie between 0.7 and 1.6 times the measured ones, which are themselves unsure by 10 to 20%.", "On 10 structures, letting one more shell of atoms move moved the bands above 1200 cm⁻¹ by a median of under 0.1% (at most 0.9%), and moved or split the lower ones by a median 0.7% (at most 7.4%). The former's intensities of over 10 km/mol changed by a median of under 1% (at most 87%).", "On 10 structures, a cutoff of 800 eV with finer grids (or on a metal a finer k-mesh and semicore shells) moved the bands above 1200 cm⁻¹ by a median 0.4% (at most 0.9%), and moved or split the lower ones by a median 0.2% (at most 2.1%). The former's intensities of over 10 km/mol changed by a median 3% (at most 25%).", "Wavenumbers are unscaled, and are for this one structure at rest, with its periodic images moving in phase. Overtones, Fermi resonances, line widths, temperature, other conformers and sites, and coupling to groups that are held are all left out."], "before_the_step": {"moving_atoms": "Ga₅H₅O₅", "modes_given": "15 of 45", "bands": [{"assignment": "O–H stretch of OH on Ga", "at": "O61 O63 O65 O67 O69", "modes": 5, "harmonic_per_cm": {"r²SCAN+rVV10": 3777, "rev-vdW-DF2": 3651, "PBEsol": 3680}, "with_anharmonicity_per_cm": 3590, "harmonic_with_D_per_cm": 2750, "bond_Å": {"r²SCAN+rVV10": 0.964, "rev-vdW-DF2": 0.974, "PBEsol": 0.974}, "force_constant_eV_per_Å2": 49.4}, {"assignment": "bend of OH on Ga", "at": "O61 O63 O65 O67 O69", "modes": 5, "harmonic_per_cm": {"r²SCAN+rVV10": 854, "rev-vdW-DF2": 841, "PBEsol": 842}, "range_per_cm": [839, 855], "harmonic_with_D_per_cm": 612}, {"assignment": "Ga–O stretch of OH on Ga", "at": "O61 O63 O65 O67 O69", "modes": 5, "harmonic_per_cm": {"r²SCAN+rVV10": 630, "rev-vdW-DF2": 597, "PBEsol": 615}, "range_per_cm": [618, 630], "harmonic_with_D_per_cm": 634, "bond_Å": {"r²SCAN+rVV10": 1.823, "rev-vdW-DF2": 1.837, "PBEsol": 1.819}, "force_constant_eV_per_Å2": 17.1}], "agreement": "rev-vdW-DF2's wavenumbers lie a mean 3.4% below r²SCAN+rVV10's. PBEsol's wavenumbers lie a mean 2.1% below r²SCAN+rVV10's.", "positions_Å": "Ga49 4.00 11.26 14.81; Ga50 4.01 5.61 14.81; Ga51 -3.98 11.26 14.81; Ga52 8.00 5.61 14.80; Ga53 0.01 11.25 14.80; O61 3.87 10.15 16.25; H62 4.69 10.12 16.76; O63 3.88 4.51 16.25; H64 4.70 4.47 16.75; O65 -4.12 10.16 16.25; H66 -3.30 10.11 16.75; O67 7.85 4.50 16.25; H68 8.67 4.47 16.76; O69 -0.13 10.14 16.24; H70 0.68 10.12 16.76"}, "after_the_step": {"moving_atoms": "Ga₅MoH₄O₇Cl", "modes_given": "21 of 54", "bands": [{"assignment": "O–H stretch of OH on Ga", "at": "O63 O67", "modes": 2, "harmonic_per_cm": {"r²SCAN+rVV10": 3783, "rev-vdW-DF2": 3653, "PBEsol": 3678}, "range_per_cm": [3768, 3793], "by_field_per_cm": {"normal": 3779, "in_plane": 3790}, "with_anharmonicity_per_cm": 3597, "harmonic_with_D_per_cm": 2754, "bond_Å": {"r²SCAN+rVV10": 0.964, "rev-vdW-DF2": 0.975, "PBEsol": 0.975}, "force_constant_eV_per_Å2": 49.4}, {"assignment": "O–H stretch of weakly hydrogen-bonded OH on Ga", "at": "O69", "modes": 1, "harmonic_per_cm": {"r²SCAN+rVV10": 3709, "rev-vdW-DF2": 3579, "PBEsol": 3468}, "with_anharmonicity_per_cm": 3516, "harmonic_with_D_per_cm": 2700, "bond_Å": {"r²SCAN+rVV10": 0.968, "rev-vdW-DF2": 0.979, "PBEsol": 0.986}, "force_constant_eV_per_Å2": 47.8, "hydrogen_bond": "2.49 Å from H to O"}, {"assignment": "O–H stretch of hydrogen-bonded OH on Ga", "at": "O65", "modes": 1, "harmonic_per_cm": {"r²SCAN+rVV10": 3635, "rev-vdW-DF2": 3487, "PBEsol": 3434}, "with_anharmonicity_per_cm": 3423, "harmonic_with_D_per_cm": 2648, "bond_Å": {"r²SCAN+rVV10": 0.97, "rev-vdW-DF2": 0.982, "PBEsol": 0.986}, "force_constant_eV_per_Å2": 45.8, "hydrogen_bond": "1.93 Å from H to O"}, {"assignment": "symmetric Mo–O stretch of O on Mo", "at": "O98 O99", "modes": 1, "harmonic_per_cm": {"r²SCAN+rVV10": 990, "rev-vdW-DF2": 956, "PBEsol": 971}, "harmonic_with_D_per_cm": 989, "bond_Å": {"r²SCAN+rVV10": 1.704, "rev-vdW-DF2": 1.716, "PBEsol": 1.709}, "force_constant_eV_per_Å2": 45.6}, {"assignment": "antisymmetric Mo–O stretch of O on Mo", "at": "O98 O99", "modes": 1, "harmonic_per_cm": {"r²SCAN+rVV10": 955, "rev-vdW-DF2": 924}, "harmonic_with_D_per_cm": 952, "normal_intensity_km_per_mol": {"r²SCAN+rVV10": 1.2, "rev-vdW-DF2": 0.8}, "bond_Å": {"r²SCAN+rVV10": 1.704, "rev-vdW-DF2": 1.716, "PBEsol": 1.709}, "force_constant_eV_per_Å2": 45.5}, {"assignment": "bend of OH on Ga", "at": "O65 O69", "modes": 2, "harmonic_per_cm": {"r²SCAN+rVV10": 940, "rev-vdW-DF2": 930, "PBEsol": 994}, "range_per_cm": [916, 942], "harmonic_with_D_per_cm": 693}, {"assignment": "Mo–O stretch of O on Ga and Mo", "at": "O61", "share_percent": 63, "mixed_with": "Ga–O stretch of O on Ga and Mo (15%)", "modes": 1, "harmonic_per_cm": {"r²SCAN+rVV10": 872, "rev-vdW-DF2": 835, "PBEsol": 858}, "harmonic_with_D_per_cm": 869, "bond_Å": {"r²SCAN+rVV10": 1.798, "rev-vdW-DF2": 1.808, "PBEsol": 1.797}, "force_constant_eV_per_Å2": 29.9}, {"assignment": "bend of OH on Ga", "at": "O63 O67", "modes": 2, "harmonic_per_cm": {"r²SCAN+rVV10": 851, "rev-vdW-DF2": 841, "PBEsol": 840}, "range_per_cm": [830, 855], "harmonic_with_D_per_cm": 639}, {"assignment": "Ga–O stretch of OH on Ga", "at": "O63 O65 O67 O69", "modes": 4, "harmonic_per_cm": {"r²SCAN+rVV10": 634, "rev-vdW-DF2": 600, "PBEsol": 614}, "range_per_cm": [621, 642], "harmonic_with_D_per_cm": 623, "bond_Å": {"r²SCAN+rVV10": 1.817, "rev-vdW-DF2": 1.831, "PBEsol": 1.818}, "force_constant_eV_per_Å2": 17.5}, {"assignment": "torsion of OH on Ga", "at": "O65", "modes": 1, "harmonic_per_cm": {"r²SCAN+rVV10": 496, "rev-vdW-DF2": 493, "PBEsol": 541}, "harmonic_with_D_per_cm": 354}, {"assignment": "Mo–Cl stretch of Cl on Mo", "at": "Cl101", "share_percent": 80, "mixed_with": "skeletal bend at Mo on Cl and three O (15%)", "modes": 1, "harmonic_per_cm": {"r²SCAN+rVV10": 446, "rev-vdW-DF2": 432, "PBEsol": 444}, "harmonic_with_D_per_cm": 448, "bond_Å": {"r²SCAN+rVV10": 2.261, "rev-vdW-DF2": 2.268, "PBEsol": 2.25}, "force_constant_eV_per_Å2": 16.2}, {"assignment": "torsion of OH on Ga", "at": "O69", "modes": 1, "harmonic_per_cm": {"r²SCAN+rVV10": 398, "rev-vdW-DF2": 374, "PBEsol": 515}, "harmonic_with_D_per_cm": 288}, {"assignment": "Ga–O stretch of O on Ga and Mo", "at": "O61", "share_percent": 41, "mixed_with": "skeletal bend at Mo on Cl and three O (33%)", "modes": 1, "harmonic_per_cm": {"r²SCAN+rVV10": 363, "rev-vdW-DF2": 348, "PBEsol": 348}, "harmonic_with_D_per_cm": 364, "normal_intensity_km_per_mol": {"r²SCAN+rVV10": 1.3, "rev-vdW-DF2": 1.3, "PBEsol": 2.1}, "bond_Å": {"r²SCAN+rVV10": 1.889, "rev-vdW-DF2": 1.907, "PBEsol": 1.893}, "force_constant_eV_per_Å2": 8.4}, {"assignment": "skeletal bend at Mo on Cl and three O", "at": "Mo97", "share_percent": 57, "mixed_with": "skeletal bend at Ga on three As and O (15%)", "modes": 1, "harmonic_per_cm": {"r²SCAN+rVV10": 336, "rev-vdW-DF2": 325, "PBEsol": 326}, "harmonic_with_D_per_cm": 333, "normal_intensity_km_per_mol": {"r²SCAN+rVV10": 1.4, "rev-vdW-DF2": 1.3, "PBEsol": 1.5}}, {"assignment": "torsion of OH on Ga", "at": "O63", "mixed_with": "skeletal bend at Mo on Cl and three O (16%)", "coupling_percent": 7, "modes": 1, "harmonic_per_cm": {"r²SCAN+rVV10": 323, "rev-vdW-DF2": 309, "PBEsol": 380}, "harmonic_with_D_per_cm": 243, "normal_intensity_km_per_mol": {"r²SCAN+rVV10": 0.3, "rev-vdW-DF2": 0.2, "PBEsol": 0.3}}], "agreement": "rev-vdW-DF2's wavenumbers lie a mean 3.4% below r²SCAN+rVV10's, and it agrees on the order of 27 of 28 pairs of bands 20 to 200 cm⁻¹ apart. PBEsol's wavenumbers lie a mean 2.3% above r²SCAN+rVV10's, and it agrees on the order of 22 of 25 pairs of bands 20 to 200 cm⁻¹ apart.", "positions_Å": "Ga49 3.95 11.33 14.66; Ga50 3.96 5.65 14.85; Ga51 -3.92 11.25 14.83; Ga52 8.02 5.53 14.75; Ga53 -0.07 11.26 14.82; O61 3.76 10.19 16.16; O63 3.76 4.50 16.24; H64 3.96 4.95 17.07; O65 -3.52 10.17 16.23; H66 -4.27 9.97 16.81; O67 8.00 4.29 16.08; H68 8.39 4.60 16.90; O69 -0.16 10.13 16.24; H70 -1.06 10.12 16.59; Mo97 4.37 9.36 17.63; O98 6.06 9.55 17.71; O99 4.03 7.70 17.51; Cl101 3.40 10.23 19.49"}, "difference_spectrum": {"about": "r²SCAN+rVV10's harmonic spectrum of the moving groups alone, after the step less before, for a field along the normal, with Gaussian lines 20 cm⁻¹ wide at half height. These are its largest peaks above 1050 cm⁻¹ that come from the bands given, each as the km/mol of one line of the same height. A band that only shifts makes a loss beside a gain, though one of the two can be too low or too weak to be listed. Gases aren't included. Nor are any groups that were held, whose intensities can change by as much or more, as an adsorbate screens or turns them.", "peaks": [{"per_cm": 3797, "mostly": "O–H stretch of OH on Ga"}, {"per_cm": 3778, "mostly": "O–H stretch of OH on Ga"}, {"per_cm": 3760, "mostly": "O–H stretch of OH on Ga"}, {"per_cm": 3709, "mostly": "O–H stretch of weakly hydrogen-bonded OH on Ga"}, {"per_cm": 3635, "mostly": "O–H stretch of hydrogen-bonded OH on Ga"}], "held_groups": "By PBEsol's forces in fields of ±0.1 V/Å, and with each bond as a local mode, the held bonds' stretches' summed normal intensity goes from 13 to 4 km/mol for 6 As–H and from 9 to 3 km/mol for 1 O–H."}, "run_times": ["r²SCAN+rVV10 relaxation in VASP, after a rough warm-up in PBEsol, 2 runs (96 to 99 atoms): 1,436 to 3,685 s each on 32 vCPUs (AMD EPYC).", "r²SCAN+rVV10 force constants and dipole derivatives by finite differences in VASP, after a rough warm-up in PBEsol, 17 runs (96 to 99 atoms): 2,920 to 15,477 s each on 32 vCPUs (AMD EPYC, Intel Xeon).", "r²SCAN+rVV10 forces in two fields along the normal in VASP, after a rough warm-up in PBEsol, 2 runs (96 to 99 atoms): 1,336 to 2,106 s each on 32 vCPUs (AMD EPYC).", "rev-vdW-DF2 relaxation in VASP, after a rough warm-up in PBEsol, 2 runs (96 to 99 atoms): 1,891 to 3,410 s each on 16 vCPUs (AMD EPYC, Intel Xeon).", "rev-vdW-DF2 force constants and dipole derivatives by finite differences in VASP, after a rough warm-up in PBEsol, 12 runs (96 to 99 atoms): 2,329 to 13,322 s each on 16 vCPUs (AMD EPYC, Intel Xeon).", "rev-vdW-DF2 forces in two fields along the normal in VASP, after a rough warm-up in PBEsol, 2 runs (96 to 99 atoms): 1,679 to 2,664 s each on 16 vCPUs (AMD EPYC).", "PBEsol relaxation in VASP, after a rough warm-up in PBEsol, 2 runs (96 to 99 atoms): 1,451 to 6,061 s each on 16 vCPUs (AMD EPYC).", "PBEsol force constants and dipole derivatives by finite differences in VASP, after a rough warm-up in PBEsol, 16 runs (96 to 99 atoms): 1,589 to 18,335 s each on 16 vCPUs (AMD EPYC, Intel Xeon).", "PBEsol Born charges by perturbation theory in VASP, after a rough warm-up in PBEsol, 2 runs (96 to 99 atoms): 8,779 to 9,671 s each on 16 vCPUs (AMD EPYC, Intel Xeon).", "PBEsol forces in two fields along the normal in VASP, after a rough warm-up in PBEsol, 2 runs (96 to 99 atoms): 853 to 1,719 s each on 16 vCPUs (AMD EPYC, Intel Xeon)."]}